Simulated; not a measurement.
{"formula": "Pd4Cu2Al", "space_group": "P1", "property": "Bader charges", "method": {"name": "r²SCAN, with Bader's analysis of the density", "program": "our DFT code", "known_error": "In our tests on over 100 crystals, our DFT code's and VASP's mean charges of an element differed by 0.01 e in the median, and by about 0.3 e at most, in perchlorates, where our DFT code's match a calculation with all the electrons."}, "notes": ["Sites are numbered by element in the order of the structure's list, and are given only where an element's atoms differ by 0.05 e or more.", "A Bader charge is not an oxidation state: in a salt it's usually smaller, and in an alloy it also counts how the atoms share the space.", "Our own script averages the atoms' charges, and gives any maximum of the density on a bond between two like atoms of a non-metal or metalloid to those atoms.", "Electrons between the atoms, as in an electride, count as an atom's unless the density has a maximum there."], "structure": {"cell": {"a": 5.368, "b": 6.143, "c": 7.026, "alpha": 114.2, "beta": 102.26, "gamma": 103.2}, "sites": [["Pd", "1a", 0, 0, 0], ["Pd", "1a", 0.039, 0.5589, 0.6951], ["Pd", "1a", 0.1233, 0.1266, 0.4441], ["Pd", "1a", 0.2187, 0.7074, 0.1486], ["Pd", "1a", 0.4449, 0.4286, 0.2956], ["Pd", "1a", 0.503, 0.9995, 0.0086], ["Pd", "1a", 0.5506, 0.5705, 0.729], ["Pd", "1a", 0.76, 0.2624, 0.8366], ["Cu", "1a", 0.3386, 0.8376, 0.5676], ["Cu", "1a", 0.7209, 0.704, 0.1511], ["Cu", "1a", 0.8398, 0.8469, 0.5701], ["Cu", "1a", 0.9329, 0.4255, 0.2787], ["Al", "1a", 0.2763, 0.2851, 0.8696], ["Al", "1a", 0.6246, 0.1353, 0.4237]], "relaxed_in": "r²SCAN", "starting_structure": "a calculated one from the Alexandria database"}, "values": {"mean_charges_e": {"Pd": -0.52, "Cu": 0.13, "Al": 1.84}, "charges_of_unlike_sites_e": {"Pd1": -0.34, "Pd2": -0.42, "Pd3": -0.71, "Pd4": -0.56, "Pd5": -0.58, "Pd6": -0.49, "Pd7": -0.38, "Pd8": -0.7, "Cu1": 0.12, "Cu2": 0.11, "Cu3": 0.08, "Cu4": 0.2}, "mean_basin_volumes_Å3": {"Pd": 16.6, "Cu": 11.8, "Al": 6.7}}, "ground_state": {"method": "r²SCAN", "program": "our DFT code", "energy_above_hull_meV_per_atom": 85, "magnetic_order": "none"}, "run_times": {"this_property": ["Our DFT code, r²SCAN single point with Bader charges (14 atoms, 490 k-points): 1.8 min on 16 vCPUs (Intel Xeon)."]}}